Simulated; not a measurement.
{"subject": "Diffusion of one Ru adatom on two layers of pseudomorphic Zn on Cu(100)", "series": ["Adatoms on two layers of pseudomorphic Zn on Cu(100), in which the adatom changes", "Ru adatoms on Cu(100), with a pseudomorphic cap beneath them, in which the cap changes"], "substrate": "The cell has Cu₆₄Zn₃₂ and one adatom, in 10.07 × 10.07 Å at 90°, and is 24.4 Å high. It was cut from the fcc crystal (a = 3.561 Å in r²SCAN+rVV10), with close-packed rows along x, and its lowest 32 atoms are held. The added element's arrangement is a chosen model, begun on the sites that continue the metal's own stacking, and wasn't compared with others, such as mixed, clustered or misfitted ones. The clean slab was relaxed in each semilocal method, also from one random shake, after which it distorted by up to 0.46 Å in r²SCAN+rVV10 (which lowers the cell by 0.77 eV). Each method keeps its own lowest structure, and the others' began from r²SCAN+rVV10's. The lowest site's slab was also relaxed without its adatom. It ended under that clean slab, by 0.09 eV in r²SCAN+rVV10 (with atoms moved by up to 1.0 Å), 0.05 eV in PBEsol (with atoms moved by up to 1.0 Å) and 0.15 eV in RPBE (with atoms moved by up to 1.0 Å). So there adsorption energies count from that reconstructed layer, which this cell's size may select, and whose arrangement the site may or may not share. The clean surface's other values, the changes from it and the names of places are of the first structure. No other reconstruction was tried, whatever the real face does.", "method": {"r²SCAN+rVV10": "Plane-wave PAW in the DFT code, with a cutoff of 450 eV (the middle of a smooth one), 3 × 3 k-points centred on Γ, Gaussian smearing of 0.15 eV extrapolated to zero, and a dipole correction. Spin is collinear, with a free moment. Each site and saddle is converged to 0.03 eV/Å on DFT's own forces, and each saddle's DFT curvature along its path is negative or nearly zero, unless a doubt says otherwise. Forces had an SCF tolerance of 1e-6 eV an atom, which is looser than the default. Each energy had the default, and the program's search for lower electronic states.", "PBEsol": "Converged in the same way at its own lattice constant (+0.1%), with a cutoff of 420 eV. r²SCAN+rVV10's points didn't give its barriers, so it had a search of its own, from those paths.", "RPBE": "Converged in the same way at its own lattice constant (+3.2%), with a cutoff of 420 eV. r²SCAN+rVV10's points didn't give its barriers, so it had a search of its own, from those paths.", "search": "The learned potential PET-MAD-S v1.6.0 and then PET-OMAD-S v1.0.0, corrected to this case's 220 r²SCAN+rVV10 points, proposed the structures. From 9 unlike places it found 10 sites and traced 84 paths between sites, and 5 exchanges with one surface atom, of which DFT followed the lowest if it came within about 0.6 eV of the hops. Every energy here is DFT's, but which sites a saddle joins, and the stability of each point in other directions, rest on that corrected potential.", "left_out": "The energies have no zero-point or thermal part, and no spin–orbit coupling. The cell is neutral, and the surface has no defects but those named."}, "known_errors": ["No measurement on a strained, capped, alloyed or partly covered metal was compared. Against 87 measured barriers on flat faces, mostly of metals, r²SCAN+rVV10's median error is 26% (0.08 eV), more often too high than too low, which misses our mark of 20%. Between cases that share an adatom or a substrate and differ by over 0.1 eV, it has the right order in 169 of 186 pairs, with a mean error of 47% of the mean difference. The measurements have errors too, and those of different laboratories sometimes differ severalfold. On the 67 that all three have, the median errors are 25% in r²SCAN+rVV10, 26% in PBEsol and 19% in RPBE.", "Against 26 measured adsorption energies of metal atoms, nearly all on metals, r²SCAN+rVV10's median error is 26% (0.53 eV; always guessing the measured median gives 15%), and it binds too strongly in 21. That misses our mark of 10%.", "A harder search from other starts, begun on another potential, was made for 24 random cases of this sort. It changed none of 31 barriers by over 0.03 eV, and 2 more had a value in only one of the searches. Rearranged structures are only met by chance, and it met one over 0.1 eV below the usual search's lowest in 1 of those cases. In one its lowest site was 1.6 eV (20%) higher.", "In 15 random cases on flat metals, two more layers with a finer k-mesh and more vacuum changed barriers by a mean of 0.01 eV (2% of their mean size) and at most 0.03 eV, and adsorption energies by a mean of 0.04 eV (1% or less of their mean size) and at most 0.14 eV. In 1 case the larger cell gave no barrier. In one more the two cells' lowest sites were unlike structures, 2.8 eV apart.", "In 11 random cases on flat metals, a wider cell changed barriers by a mean of 0.01 eV (3% of their mean size) and at most 0.07 eV, and adsorption energies by a mean of 0.04 eV (1% of their mean size) and at most 0.11 eV. In one more the two cells' lowest sites were unlike structures, 1.1 eV apart."], "meanings": "An adsorption energy is from the clean slab and the free atom, and is negative where the atom binds. A barrier for hopping is the highest saddle on the lowest route that was found from the adatom's lowest site to a copy of it, less that site's energy. A structure counts as rearranged, and not as a site, if an atom of the slab has left its place, or if the adatom lies over 2 Å below where it would touch the slab from above (by covalent radii). In an exchange the adatom takes a surface atom's place, and that atom becomes the adatom. Its barrier also counts from the lowest site.", "doubts": ["Some of these results are doubtful; see the notes after them."], "energies_eV": {"barrier for exchange with a surface atom": {"r²SCAN+rVV10": 0.118, "PBEsol": 0.091, "RPBE": 0.068}, "adsorption energy": {"r²SCAN+rVV10": -4.509, "PBEsol": -5.502, "RPBE": -4.17}, "energy after an exchange, from the adatom's lowest site": {"r²SCAN+rVV10": -1.963}, "adsorption energy in the rearranged structure": {"r²SCAN+rVV10": -6.613}}, "not_found": ["The barrier for hopping in the easiest direction isn't given in r²SCAN+rVV10, as r²SCAN+rVV10's lowest route is at its top mostly a shift of the whole reconstructed layer, and not a move of the adatom. That route's top lies 0.39 eV above the site.", "The barrier for hopping in the easiest direction isn't given in PBEsol, as PBEsol's lowest route is at its top mostly a shift of the whole reconstructed layer, and not a move of the adatom. That route's top lies 0.91 eV above the site.", "The barrier for hopping in the easiest direction isn't given in RPBE, as RPBE's lowest route is at its top mostly a shift of the whole reconstructed layer, and not a move of the adatom. That route's top lies 0.51 eV above the site.", "The barrier for hopping in any other direction isn't given in r²SCAN+rVV10, as r²SCAN+rVV10's lowest route is at its top mostly a shift of the whole reconstructed layer, and not a move of the adatom. That route's top lies 0.41 eV above the site.", "The barrier for hopping in any other direction isn't given in PBEsol, as PBEsol's lowest route is at its top mostly a shift of the whole reconstructed layer, and not a move of the adatom. That route's top lies 0.91 eV above the site.", "The barrier for hopping in any other direction isn't given in RPBE, as RPBE's lowest route is at its top mostly a shift of the whole reconstructed layer, and not a move of the adatom. That route's top lies 0.51 eV above the site."], "agreement_between_methods": ["The adsorption energy spans 1.332 eV among these 3 methods, or 28% of their mean size.", "They agree on the sign of each energy that more than one of them gives."], "routes_in_r²SCAN+rVV10": {"barrier for exchange with a surface atom": "On the corrected potential the Zn atom that is pushed out ends 3.3 Å from where the adatom was."}, "sites_and_saddles_in_r²SCAN+rVV10": {"lowest site": {"nearest_neighbours_A": "1 Zn at 2.35, 2 Zn at 2.48, 1 Zn at 2.60, 1 Zn at 2.61, 1 Zn at 2.71", "height_over_the_clean_slab's_outermost_atom_A": 1.22, "most_displaced_atom_of_the_slab": "Zn, by 1.25 Å, with its neighbours 1 Ru at 2.35, 2 Zn at 2.44 Å", "adatom's_Bader_charge_e": -0.45, "adatom's_Hirshfeld_moment_muB": 0.97, "cell's_moment_muB": 1.2, "change_in_the_work_function_eV": -0.18, "atoms_around_the_adatom_A": "Ru 0.00 0.00 0.00; Zn 2.26 -0.01 -0.66; Zn -1.57 1.34 -1.37; Zn -1.57 -1.34 -1.37; Zn 0.89 -2.30 -0.84; Zn 0.90 2.30 -0.85; Zn 0.38 0.00 -2.68; Zn -3.68 0.00 -0.91; Zn -2.19 0.00 -3.56"}, "saddle of the hop in the easiest direction, whose barrier isn't given": {"energy_over_the_lowest_site_eV": 0.389, "nearest_neighbours_A": "2 Zn at 2.46, 2 Zn at 2.51", "height_over_the_clean_slab's_outermost_atom_A": 1.35, "most_displaced_atom_of_the_slab": "Zn, by 0.77 Å", "adatom's_Bader_charge_e": -0.24, "adatom's_Hirshfeld_moment_muB": 1.9, "cell's_moment_muB": 2.11, "change_in_the_work_function_eV": -0.24, "adatom's_rough_share_of_the_motion_along_the_path": 0.0, "atoms_around_the_adatom_A": "Ru 0.00 0.00 0.00; Zn -1.69 1.01 -1.46; Zn 1.69 -1.02 -1.46; Zn -1.40 -1.59 -1.35; Zn 1.40 1.58 -1.35; Zn 0.00 0.00 -3.40; Zn -1.48 3.52 -1.38; Zn 1.48 -3.52 -1.38; Zn -3.85 -0.58 -1.28; Zn 3.85 0.58 -1.28"}, "saddle of the hop in another direction, whose barrier isn't given": {"energy_over_the_lowest_site_eV": 0.41, "place": "a fourfold hollow", "nearest_neighbours_A": "1 Zn at 2.46, 1 Zn at 2.47, 1 Zn at 2.48, 1 Zn at 2.49", "height_over_the_clean_slab's_outermost_atom_A": 1.46, "most_displaced_atom_of_the_slab": "Zn, by 0.31 Å", "adatom's_Bader_charge_e": -0.23, "adatom's_Hirshfeld_moment_muB": 1.86, "cell's_moment_muB": 2.06, "change_in_the_work_function_eV": -0.27, "adatom's_rough_share_of_the_motion_along_the_path": 0.0, "atoms_around_the_adatom_A": "Ru 0.00 0.00 0.00; Zn 0.95 1.71 -1.49; Zn -1.07 -1.61 -1.53; Zn 1.61 -1.09 -1.53; Zn -1.71 1.11 -1.43; Zn 0.01 0.07 -3.56; Zn 3.44 0.96 -1.45; Zn 0.71 -3.58 -1.42; Zn -3.56 -0.92 -1.50; Zn -0.90 3.68 -1.54"}, "saddle of the exchange": {"energy_over_the_lowest_site_eV": 0.118, "nearest_neighbours_A": "1 Zn at 2.36, 1 Zn at 2.40, 1 Zn at 2.57, 1 Zn at 2.59, 1 Zn at 2.66, 1 Zn at 2.69", "height_over_the_clean_slab's_outermost_atom_A": 0.92, "most_displaced_atom_of_the_slab": "Zn, by 1.52 Å, with its neighbours 1 Zn at 2.53, 1 Zn at 2.54, 1 Zn at 2.63, 1 Zn at 2.69, 1 Ru at 2.69, 1 Zn at 2.83, 1 Zn at 2.93 Å", "adatom's_Bader_charge_e": -0.41, "adatom's_Hirshfeld_moment_muB": 1.27, "cell's_moment_muB": 1.59, "change_in_the_work_function_eV": -0.11, "adatom's_rough_share_of_the_motion_along_the_path": 0.35, "atoms_around_the_adatom_A": "Ru 0.00 0.00 0.00; Zn 0.60 2.25 -0.39; Zn -0.94 -1.85 -1.21; Zn 1.71 -1.65 -0.97; Zn -2.02 1.48 -0.63; Zn 0.63 0.27 -2.57; Zn 2.58 0.66 -0.41; Zn -3.27 -1.02 -0.89; Zn -1.85 0.03 -3.04; Zn 0.45 -3.81 -0.54; Zn 0.47 -2.29 -3.29"}, "end of the exchange": {"energy_over_the_lowest_site_eV": -1.963, "nearest_neighbours_A": "1 Zn at 2.43, 1 Zn at 2.51, 2 Zn at 2.56, 1 Zn at 2.58, 2 Zn at 2.60, 1 Zn at 2.61, 1 Zn at 2.66, 1 Zn at 2.73", "height_over_the_clean_slab's_outermost_atom_A": -0.31, "most_displaced_atom_of_the_slab": "Zn, by 2.21 Å, with its neighbours 1 Ru at 2.43, 1 Zn at 2.49, 1 Zn at 2.54, 1 Zn at 2.55 Å", "place": "in the place of the atom that it pushed out", "adatom's_Bader_charge_e": -0.66, "adatom's_Hirshfeld_moment_muB": 0.0, "change_in_the_work_function_eV": -0.18, "atoms_around_the_adatom_A": "Ru 0.00 0.00 0.00; Zn -1.35 -1.02 1.74; Zn -0.20 2.48 0.32; Zn 1.09 -1.25 -1.95; Zn 2.13 -1.29 0.60; Zn 1.16 1.28 -1.93; Zn 2.22 1.21 0.60; Zn -1.46 -1.18 -1.80; Zn -0.14 -2.61 0.17; Zn -1.36 1.33 -1.87; Zn -2.63 0.66 0.31; Cu -0.17 0.05 -3.81; Zn -3.38 -1.88 0.59"}, "other site 1": {"energy_over_the_lowest_site_eV": 0.136, "nearest_neighbours_A": "2 Zn at 2.47, 2 Zn at 2.49", "height_over_the_clean_slab's_outermost_atom_A": 1.4, "most_displaced_atom_of_the_slab": "Zn, by 1.05 Å, with its neighbours 1 Zn at 2.50, 1 Zn at 2.53, 1 Zn at 2.59, 1 Zn at 2.60, 1 Zn at 2.64, 1 Zn at 2.66, 1 Zn at 2.83, 1 Zn at 2.84 Å", "adatom's_Bader_charge_e": -0.23, "adatom's_Hirshfeld_moment_muB": 1.9, "cell's_moment_muB": 2.14, "change_in_the_work_function_eV": -0.29, "atoms_around_the_adatom_A": "Ru 0.00 0.00 0.00; Zn -1.48 1.31 -1.48; Zn -1.49 -1.30 -1.48; Zn 1.49 -1.30 -1.51; Zn 1.49 1.30 -1.51; Zn -0.08 0.00 -3.51; Zn 3.74 0.00 -1.16"}, "other site 2": {"energy_over_the_lowest_site_eV": 0.403, "place": "a fourfold hollow", "nearest_neighbours_A": "4 Zn at 2.47", "height_over_the_clean_slab's_outermost_atom_A": 1.48, "most_displaced_atom_of_the_slab": "Zn, by 0.14 Å", "adatom's_Bader_charge_e": -0.23, "adatom's_Hirshfeld_moment_muB": 1.86, "cell's_moment_muB": 2.05, "change_in_the_work_function_eV": -0.27, "atoms_around_the_adatom_A": "Ru 0.00 0.00 0.00; Zn 1.04 1.66 -1.51; Zn -1.67 1.04 -1.50; Zn 1.66 -1.05 -1.51; Zn -1.05 -1.67 -1.50; Zn 0.00 0.00 -3.57; Zn 3.54 0.87 -1.49; Zn -0.89 3.54 -1.50; Zn 0.88 -3.55 -1.49; Zn -3.55 -0.89 -1.50"}, "rearranged structure": {"energy_over_the_lowest_site_eV": -2.103, "nearest_neighbours_A": "1 Zn at 2.44, 1 Zn at 2.53, 1 Zn at 2.55, 2 Zn at 2.56, 1 Zn at 2.57, 1 Zn at 2.61, 1 Zn at 2.62, 1 Zn at 2.63, 1 Zn at 2.75", "height_over_the_clean_slab's_outermost_atom_A": -0.37, "most_displaced_atom_of_the_slab": "Zn, by 2.42 Å, with its neighbours 2 Zn at 2.48, 1 Zn at 2.55, 1 Zn at 2.63, 1 Zn at 2.69, 1 Zn at 2.70, 1 Zn at 2.76, 1 Zn at 2.77 Å", "adatom's_Bader_charge_e": -0.67, "adatom's_Hirshfeld_moment_muB": 0.0, "change_in_the_work_function_eV": -0.15, "atoms_around_the_adatom_A": "Ru 0.00 0.00 0.00; Zn -1.15 -1.39 1.64; Zn 2.49 -0.25 0.39; Zn -1.28 2.07 0.76; Zn 1.23 1.26 -1.85; Zn 1.24 2.11 0.75; Zn -1.29 1.23 -1.86; Zn 1.22 -1.37 -1.86; Zn -2.62 -0.06 0.12; Zn -1.29 -1.46 -1.76; Zn 1.02 -2.49 0.55; Cu -0.04 -0.04 -3.73; Zn -1.39 -3.65 0.92; Zn -0.08 -3.81 -1.55"}}, "in_the_other_searches": {"PBEsol": {"lowest site": {"nearest_neighbours_A": "1 Zn at 2.35, 2 Zn at 2.46, 2 Zn at 2.59, 1 Zn at 2.65", "size_of_the_adatom's_moment_muB": 0.0}, "saddle of the easiest hop": {"nearest_neighbours_A": "1 Zn at 2.27, 1 Zn at 2.56, 1 Zn at 2.61, 2 Zn at 2.64, 1 Zn at 2.71", "size_of_the_adatom's_moment_muB": 0.0}}, "RPBE": {"lowest site": {"nearest_neighbours_A": "1 Zn at 2.42, 2 Zn at 2.54, 1 Zn at 2.57, 1 Zn at 2.62, 1 Zn at 2.63", "size_of_the_adatom's_moment_muB": 0.0}, "saddle of the easiest hop": {"nearest_neighbours_A": "1 Zn at 2.46, 1 Zn at 2.49, 1 Zn at 2.50, 1 Zn at 2.51", "size_of_the_adatom's_moment_muB": 1.24}}}, "clean_surface": {"work_function_eV": {"r²SCAN+rVV10": 4.56, "PBEsol": 4.51, "RPBE": 4.21}, "top_layer's_d_band_centre_from_the_Fermi_level_eV": {"r²SCAN+rVV10": {"Zn": -7.66}}}, "free_atom": {"moment_muB": {"r²SCAN+rVV10": 4.0, "PBEsol": 4.0, "RPBE": 4.0}}, "notes_on_the_results": {"doubts": ["The search in r²SCAN+rVV10, PBEsol and RPBE ended with a site or path that DFT hadn't converged and that might change a barrier.", "The search in r²SCAN+rVV10 stopped at its limit of paths or time, with rival routes untraced, so a barrier may be too high.", "In PBEsol the routes are those of an earlier round of the search. The last round's corrected potential lost one of them, or put its site or top at a point that DFT hadn't converged, within 0.1 eV.", "r²SCAN+rVV10 converged on a lower minimum than the one given, which the search's last paths don't include, so it may have missed a lower site.", "PBEsol converged on a lower minimum than the one given, which the search's last paths don't include, so it may have missed a lower site.", "RPBE converged on a lower minimum than the one given, which the search's last paths don't include, so it may have missed a lower site.", "The search met a structure in which the atom has gone beneath the surface, or displaced or reacted with its atoms, and which is 2.10 eV lower in r²SCAN+rVV10 and 2.10 eV lower in PBEsol. So any barriers are those of a metastable adatom, and the barrier to that structure, which wasn't calculated, may be lower.", "In r²SCAN+rVV10, PBEsol and RPBE a path between sites that is lower than the hop leads down into a rearranged structure, on the corrected potential. It wasn't counted as a hop, so the atom may well sink or react before it hops, and no rates are given.", "At the saddle of the hop in the easiest direction an atom far from the adatom has moved by 0.4 Å, so its energy probably depends on the cell's size.", "At the end of the exchange an atom far from the adatom has moved by 0.4 Å, so its energy probably depends on the cell's size."]}, "run_times": ["r²SCAN+rVV10 relaxation of a bulk metal in the DFT code (1 atoms): 8 s on 8 vCPUs (AMD EPYC).", "r²SCAN+rVV10 relaxation of a clean slab (96 atoms): 544 s on 16 vCPUs (AMD EPYC).", "search for sites and paths on the learned potential PET-MAD-S v1.6.0 (97 atoms): 375 s on 8 vCPUs (AMD EPYC).", "r²SCAN+rVV10 single points that steer the search in the DFT code, 35 runs (97 atoms): 117 to 745 s each on 16 vCPUs (AMD EPYC, AMD EPYC 9755, Intel Xeon, Intel Xeon 6975P-C).", "search for sites and paths on the learned potential PET-OMAD-S v1.0.0, corrected to the DFT points so far (97 atoms): 10,478 s on 8 vCPUs (AMD EPYC).", "search for sites and paths on the learned potential PET-OMAD-S v1.0.0, corrected to the DFT points so far, 43 runs (97 atoms): 1,642 to 6,426 s each on 16 vCPUs (AMD EPYC, Intel Xeon).", "r²SCAN+rVV10 points that settle a minimum, and its search for lower states, in the DFT code, 10 runs (97 atoms): 426 to 2,438 s each on 16 vCPUs (AMD EPYC, AMD EPYC 9755, Intel Xeon, Intel Xeon Platinum 8488C).", "r²SCAN+rVV10 points that settle a saddle, and its search for lower states, in the DFT code, 22 runs (97 atoms): 451 to 3,757 s each on 16 vCPUs (AMD EPYC, Intel Xeon, Intel Xeon 6975P-C, Intel Xeon Platinum 8488C).", "r²SCAN+rVV10 single point of a clean slab, with the search for lower states, in the DFT code (96 atoms): 673 s on 16 vCPUs (AMD EPYC).", "r²SCAN+rVV10 states of a free atom in the DFT code (1 atoms): 40 s on 8 vCPUs (AMD EPYC).", "PBEsol relaxation of a bulk metal in the DFT code (1 atoms): 7 s on 8 vCPUs (AMD EPYC).", "PBEsol relaxation of a clean slab, 2 runs (96 atoms): 15 to 263 s each on 16 vCPUs (AMD EPYC).", "PBEsol single point of a clean slab, with the search for lower states, in the DFT code (96 atoms): 383 s on 16 vCPUs (Intel Xeon).", "PBEsol states of a free atom in the DFT code (1 atoms): 14 s on 8 vCPUs (AMD EPYC).", "PBEsol points that settle a minimum, and its search for lower states, in the DFT code, 10 runs (97 atoms): 429 to 669 s each on 16 vCPUs (AMD EPYC, AMD EPYC 9755, Intel Xeon 6975P-C).", "PBEsol points that settle a saddle, and its search for lower states, in the DFT code, 16 runs (97 atoms): 586 to 2,781 s each on 16 vCPUs (AMD EPYC, AMD EPYC 9755, Intel Xeon, Intel Xeon 6975P-C).", "PBEsol single points that steer the search in the DFT code, 28 runs (97 atoms): 173 to 777 s each on 16 vCPUs (AMD EPYC, AMD EPYC 9755, Intel Xeon, Intel Xeon 6975P-C, Intel Xeon Platinum 8259CL, Intel Xeon Platinum 8375C, Intel Xeon Platinum 8488C).", "PBEsol single points that steer the search in the DFT code, 25 runs (97 atoms): 12 to 29 s each on one H100.", "PBEsol points that settle a minimum, and its search for lower states, in the DFT code, 19 runs (97 atoms): 33 to 68 s each on one H100.", "PBEsol points that settle a saddle, and its search for lower states, in the DFT code, 35 runs (97 atoms): 38 to 116 s each on one H100.", "RPBE relaxation of a bulk metal in the DFT code (1 atoms): 6 s on 8 vCPUs (AMD EPYC).", "RPBE relaxation of a clean slab, 2 runs (96 atoms): 26 to 296 s each on 16 vCPUs (AMD EPYC).", "RPBE single point of a clean slab, with the search for lower states, in the DFT code (96 atoms): 585 s on 16 vCPUs (AMD EPYC).", "RPBE states of a free atom in the DFT code (1 atoms): 16 s on 8 vCPUs (AMD EPYC).", "RPBE points that settle a minimum, and its search for lower states, in the DFT code, 10 runs (97 atoms): 741 to 2,259 s each on 16 vCPUs (AMD EPYC, AMD EPYC 9755, Intel Xeon, Intel Xeon 6975P-C).", "RPBE points that settle a saddle, and its search for lower states, in the DFT code, 19 runs (97 atoms): 554 to 2,354 s each on 16 vCPUs (AMD EPYC, AMD EPYC 9755, Intel Xeon, Intel Xeon 6975P-C, Intel Xeon Platinum 8375C).", "search for sites and paths on the learned potential PET-OMat-S v1.0.0, corrected to the DFT points so far, 27 runs (97 atoms): 958 to 5,360 s each on 16 vCPUs (AMD EPYC, Intel Xeon).", "RPBE single points that steer the search in the DFT code, 34 runs (97 atoms): 155 to 585 s each on 16 vCPUs (AMD EPYC, AMD EPYC 9755, Intel Xeon, Intel Xeon 6975P-C, Intel Xeon Platinum 8375C, Intel Xeon Platinum 8488C).", "RPBE points that settle a minimum, and its search for lower states, in the DFT code, 16 runs (97 atoms): 37 to 114 s each on one H100.", "RPBE single points that steer the search in the DFT code, 10 runs (97 atoms): 11 to 33 s each on one H100.", "RPBE points that settle a saddle, and its search for lower states, in the DFT code, 6 runs (97 atoms): 43 to 101 s each on one H100.", "r²SCAN+rVV10 points that settle a saddle, and its search for lower states, in the DFT code, 5 runs (97 atoms): 48 to 126 s each on one H100.", "r²SCAN+rVV10 points that settle a minimum, and its search for lower states, in the DFT code, 2 runs (97 atoms): 55 to 65 s each on one H100.", "r²SCAN+rVV10 relaxation of a clean slab (96 atoms): 14 s on one H100.", "r²SCAN+rVV10 single point of a clean slab, with the search for lower states, in the DFT code (96 atoms): 31 s on one H100.", "PBEsol relaxation of a clean slab (96 atoms): 13 s on one H100.", "PBEsol single point of a clean slab, with the search for lower states, in the DFT code (96 atoms): 23 s on one H100.", "RPBE relaxation of a clean slab (96 atoms): 16 s on one H100.", "RPBE single point of a clean slab, with the search for lower states, in the DFT code (96 atoms): 30 s on one H100."]}